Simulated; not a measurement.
{"formula": "IrPdPt", "space_group": "C2/m", "property": "electric field gradients and quadrupole couplings", "method": {"name": "r²SCAN", "program": "our DFT code", "known_error": "These runs use's own PAW data, which differ from the ground state's."}, "notes": ["The gradients are for atoms at rest. Vzz is the tensor's principal value of largest size. A coupling is the size of eQVzz/h, for the isotope's tabulated quadrupole moment Q (Stone, IAEA, INDC(NDS)-0833, 2021).", "Spin–orbit coupling is left out, which can move the gradients at and beside Ir and Pt. In our tests it moved some heavy elements' by next to nothing, and Bi's in Bi₂Se₃ by over half.", "We haven't compared a gradient at Pt with measurement, so the known error doesn't cover it."], "caution": "Some of these results are doubtful; see the notes after them.", "values": {"sites": {"Ir": {"Vzz_1e21_V_per_m2": -2.29, "asymmetry": 0.55, "Vzz_axis": "towards a neighbouring Pd", "isotope": "191Ir", "quadrupole_coupling_size_MHz": 45.1, "highest_NQR_line_MHz": 23.7}, "Pd": {"Vzz_1e21_V_per_m2": 2.86, "asymmetry": 0.39, "isotope": "105Pd", "quadrupole_coupling_size_MHz": 45.7, "highest_NQR_line_MHz": 13.3}, "Pt": {"Vzz_1e21_V_per_m2": 1.43, "asymmetry": 0.49}}}, "structure": {"cell": {"a": 8.688, "b": 3.899, "c": 5.512, "beta": 108.63}, "sites": [["Ir", "4i", 0.1644, 0, 0.0721], ["Pd", "4i", 0.1679, 0, 0.5815], ["Pt", "4i", 0.4979, 0, 0.2456]], "relaxed_in": "r²SCAN", "starting_structure": "a calculated one from the Alexandria database"}, "ground_state": {"method": "r²SCAN", "program": "our DFT code", "energy_above_hull_meV_per_atom": 93, "magnetic_order": "none"}, "notes_on_the_results": {"notes": ["By Löwdin's projections in our DFT code, Ir's d orbitals hold 7.87 electrons, and dxy + dx²−y² − (dxz + dyz)/2 − dz² is −0.10, with z along the axis of Vzz. These counts move charge from anions to cations, so they compare only between sites with like neighbours, and to about 0.03 electron. A positive imbalance makes Vzz more positive, but uneven p orbitals, which aren't counted, often outweigh it.", "The gradient at Pd and Pt is what is left of large parts that cancel. In our repeats of gradients over 0.3 × 10²¹ V/m² that passed our other checks, our DFT code's and VASP's sizes differed by over a quarter at 3 of 36 sites of Pd.", "The gradient at Ir is less sure than the known error says.", "At Pd and Pt, a coarser mesh of k-points may change the gradient by up to a quarter, or by 0.04 × 10²¹ V/m² where it is small."]}, "run_times": {"this_property": ["Our DFT code, r²SCAN single point with electric field gradients (6 atoms, 4,500 k-points): 66 s on 16 vCPUs (Intel Xeon).", "Our DFT code, r²SCAN single point with electric field gradients on a coarser k-mesh as a check (6 atoms, 2,160 k-points): 37 s on 4 vCPUs (Intel Xeon).", "Our DFT code, r²SCAN single point (6 atoms, 972 k-points): 17 s on 4 vCPUs (AMD EPYC).", "Together these used 21 vCPU-minutes."]}}